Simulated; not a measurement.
{"step": "CH3CH* → CH3C* + H*", "face": "Cu(111)", "about": "Part of a network of reactions for the thermal atomic layer deposition of Cu on itself. The slab was cut from the crystal at rev-vdW-DF2's lattice (a = 3.608 Å), and is 6.2 Å thick, with its lowest 50% of atoms held. In rev-vdW-DF2's tests of this slab with Cl, CO and an adatom, a finer k-mesh than the energies' moved an energy of adsorption by up to 0.02 eV (1.4%), a wider cell (where the site was the same) by 0.03 eV (2.2%), and more held layers by 0.04 eV (3.0%), where the percentages are of those energies' mean size.", "method": "Plane-wave PAW DFT in our DFT code. rev-vdW-DF2 made the structures and vibrations, from starts that learned potentials proposed, and r²SCAN+rVV10, optB88-vdW and RPBE are single points on those structures. optB88-vdW is close kin to rev-vdW-DF2, so their agreement shows little, and RPBE has no dispersion, so it binds large fragments too weakly. A star marks what is adsorbed. Each fragment is alone in its cell on a clean face, where a film that grows is crowded and rough. Energies are electronic, with no zero-point energy unless they say so. The slab is Cu64, with its lowest 32 atoms held, in a cell of 0.90 nm² by 22.5 Å, with a dipole correction. Its k-mesh is 2×2 shifted for structures and 4×4 shifted for energies, which are extrapolated from a Gaussian smearing of 0.2 eV. Each energy had a search for lower electronic states. rev-vdW-DF2's also tested for a magnet, and the other methods have spin only where it found one. Wavenumbers are with the slab held still, so by the reduced mass the stretch of a bond to one of its atoms is too low, by up to about half where that atom is much the lighter. Reactants and products are each at their lowest found, and apart, from runs that aren't among those timed here. Atoms count as bonded within 1.22 times the sum of their covalent radii plus 0.1 Å, and hollows of different stacking aren't told apart.", "search": "The learned potential PET-MAD began 18 scans and 40 guesses with the bonds half made, and refined the lowest, which it also tried at 24 other places. Another learned potential climbed from 32 copies of the lowest tops. DFT tried 3 of the lowest paths, and a lower one may exist. Moves between sites and conformers are taken to be faster than the step. One calculator jumped between all these structures, which is the likely cause of any warning on its trajectory's energy.", "known_errors": ["Against 15 barriers of small molecules on Ru, Rh, Ir and NiAl, derived from measurements (three are those of functionals that match molecular beams, one of them RPBE), the mean absolute error was 0.41 eV (46% of the mean size) in rev-vdW-DF2, 0.50 (55%) in r²SCAN+rVV10, 0.35 (39%) in optB88-vdW and 0.16 (18%) in RPBE. On average rev-vdW-DF2 put the 7 from the gas 0.56 eV (77%) too low, the 5 splittings on the surface 0.29 eV (31%) too low and the 3 recombinations 0.28 eV (22%) too high. In rev-vdW-DF2, 29 differences between them of over 0.2 eV (0.87 on average) were 58% off, and 86% had the right sign. So rev-vdW-DF2 missed our pass mark (0.2 eV and 25%, with differences under 50% off and 85% right in sign). RPBE met it. Trends between faces are barely tested. No measured case had a halogen, a precursor or a large ligand, or was on Mo or a silicide.", "A random 162 steps were searched again on PET-MAD alone, about three times as hard and from another seed. In rev-vdW-DF2 its top was over 0.1 eV lower (about 14% of a typical barrier) in 24, and that much higher in 11. Only 10 of the lower ones were converged saddles that lead to the products, and those were at most 0.5 eV lower.", "As a test of the program alone, VASP made r²SCAN+rVV10 single points on the same structures for 1099 steps of smaller fragments without spin. Its barriers differed from our DFT code's by a mean 0.004 eV (0.6% of their mean size), and by at most 0.03."], "outcome": "The top is a saddle that was converged on DFT's forces, with a negative curvature along its mode. DFT relaxations from its two sides gave the structures before and after it. Those could stop at 0.05 eV/Å, so either may be a shelf and no true minimum.", "top_above_the_reactants_eV": {"rev-vdW-DF2": 0.75, "r²SCAN+rVV10": 0.74, "optB88-vdW": 0.8, "RPBE": 0.79, "range": "0.06 eV, 8% of their mean size (0.06 eV without RPBE)"}, "reaction_energy_eV": {"rev-vdW-DF2": 0.17, "r²SCAN+rVV10": 0.12, "optB88-vdW": 0.21, "RPBE": 0.18, "range": "0.09 eV, 53% of their mean size (0.09 eV without RPBE)", "signs": "agree"}, "rates": {"about": "By transition-state theory, at kT/h over the highest in free energy of the top and the two sides, with no tunnelling, diffusion or count of equivalent paths. Where two fragments meet, a constant is per site, and is to be multiplied by both coverages. The adsorbate's atoms vibrate harmonically on a rigid slab, with imaginary modes and those under 50 cm⁻¹ raised to that, which understates the entropy of what is loosely bound.", "°C": [200, 300, 400], "forward": {"rev-vdW-DF2_zero_point_change_to_the_top_eV": -0.13, "rev-vdW-DF2_prefactor_over_the_top_at_300_°C_per_s": "4.2e+12", "log10_rate_constant_per_s": {"rev-vdW-DF2": [6.0, 7.2, 8.1], "r²SCAN+rVV10": [6.1, 7.3, 8.1], "optB88-vdW": [5.5, 6.8, 7.7], "RPBE": [5.6, 6.9, 7.8], "range": [0.6, 0.5, 0.4], "range_without_RPBE": [0.6, 0.5, 0.4]}}, "backward": {"rev-vdW-DF2_zero_point_change_to_the_top_eV": -0.03, "rev-vdW-DF2_prefactor_over_the_top_at_300_°C_per_s": "4.9e+12", "log10_rate_constant_per_s": {"rev-vdW-DF2": [6.9, 7.9, 8.7], "r²SCAN+rVV10": [6.4, 7.5, 8.3], "optB88-vdW": [6.7, 7.8, 8.5], "RPBE": [6.4, 7.6, 8.4], "range": [0.5, 0.4, 0.4], "range_without_RPBE": [0.5, 0.4, 0.4]}}}, "in_rev-vdW-DF2": {"apart": {"CH3CH*": "C to 3 Cu", "CH3C*": "C to 3 Cu", "H*": "H to 3 Cu"}, "along_the_path": {"before": {"eV_against_the_top_on_the_structures_mesh": -0.75, "parting_C1–H2_Å": 1.13, "bonded": "C to 3 Cu"}, "top": {"eV_against_the_top_on_the_structures_mesh": 0.0, "parting_C1–H2_Å": 1.77, "bonded": "C to 3 Cu; H to 2 Cu"}, "after": {"eV_against_the_top_on_the_structures_mesh": -0.46, "parting_C1–H2_Å": 2.83, "bonded": "C to 3 Cu; H to 3 Cu"}}, "at_the_top": {"bonds_to_the_slab_Å": {"C1–Cu(s)": [1.93, 1.95, 1.99], "H2–Cu(s)": [1.61, 1.82]}, "own_bonds_Å": {"C1–C3": 1.5, "C3–H4": 1.1, "C3–H5": 1.1, "C3–H6": 1.1}, "bader_charge_e": -0.49, "bader_charges_e": {"C1": -0.49, "H2": -0.12, "C3": 0.04, "H4": 0.03, "H5": 0.03, "H6": 0.02}, "work_function_eV": {"clean": 5.02, "with_it": 4.57}, "d_band_centre_of_the_bonded_atoms_when_clean_eV": -2.44, "largest_move_of_a_slab_atom_Å": 0.14, "wavenumbers_cm-1": "802i 132 142 149 292 357 390 622 943 959 1069 1330 1394 1402 1406 2915 2973 2979", "structure_Å": "C1 0.00 0.00 1.30; H2 0.80 1.57 1.17; C3 -0.09 -0.07 2.80; H4 -0.56 0.83 3.22; H5 -0.72 -0.93 3.08; H6 0.90 -0.20 3.27; Cu(s) 1.40 0.57 0.07; Cu(s) 0.05 -1.59 0.11; Cu(s) -1.35 0.58 0.05; Cu(s) 0.06 2.79 0.05"}}, "run_times": ["a search for a fragment's poses with the learned potential PET-MAD (70 atoms): 349 s on 16 vCPUs (Intel Xeon).", "a search for a step's saddles with the learned potential PET-MAD (70 atoms): 620 s on 16 vCPUs (Intel Xeon).", "rev-vdW-DF2 search for a saddle and its ends in our DFT code, with the learned potential PET-MAD choosing the steps (70 atoms): 673 s on 16 vCPUs (AMD EPYC).", "rev-vdW-DF2 relaxation of a slab in our DFT code (64 atoms): 33 s on 16 vCPUs (AMD EPYC).", "rev-vdW-DF2 single point on a slab in our DFT code, with a search for lower electronic states, 3 runs (64 to 70 atoms): 61 to 646 s each on 16 vCPUs (AMD EPYC, Intel Xeon).", "r²SCAN+rVV10 single point on a slab in our DFT code, with a search for lower electronic states, 2 runs (64 to 70 atoms): 156 to 251 s each on 16 vCPUs (AMD EPYC).", "optB88-vdW single point on a slab in our DFT code, with a search for lower electronic states, 2 runs (64 to 70 atoms): 51 to 53 s each on 16 vCPUs (AMD EPYC).", "RPBE single point on a slab in our DFT code, with a search for lower electronic states, 2 runs (64 to 70 atoms): 42 to 54 s each on 16 vCPUs (AMD EPYC).", "searches for saddles and their ends with a learned potential, and not DFT (70 atoms): 14 s on one shared H100.", "rev-vdW-DF2 force constants of an adsorbate by finite differences in our DFT code (70 atoms): 485 s on 16 vCPUs (AMD EPYC)."]}